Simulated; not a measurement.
{"material": "amorphous Si₀.₆Ti₀.₄O₂ on Si", "family": "amorphous insulators on silicon, germanium and other cubic channels", "design": {"channel": "Si", "host": "Si", "guest": "Ti", "share": 0.4, "nitrogen": 0}, "what": "one cell of amorphous Si₀.₆Ti₀.₄O₂", "formula": "Ti15O74Si22", "method": "Quenched from the melt with the learned potential PET-MAD, which also gave the vibrations, and relaxed with its cell in r²SCAN (our DFT code). The gap with vibrations is from one snapshot, so its difference from the gap at rest is noisy. A gap is at Γ. It passes over one filled level for every 20 anions, and up to as many empty ones that are spread over fewer than ten atoms. The optical permittivity is from r²SCAN in VASP.", "check_against_measurements": {"summary": "This method failed its check, against internal photoemission from one group on 12 channels and photoemission from seven groups on silicon. Between channels, a change in the insulator's conduction edge over the channel's valence edge was 0.68 eV off (root mean square), where 0.5 was allowed and predicting no change gives 0.70. A change of insulator was 0.69 eV off for electrons, against 0.64, and 0.87 for holes, against 0.92. Without silica, both were about twice as far off as predicting no change. Against internal photoemission, the conduction edges of insulators other than silica lay 0.5 eV too low on silicon, on average, and 0.5 eV too high on germanium. Barriers for holes were 0.7 eV too high on average, and Al₂O₃'s and HfO₂'s on silicon 0.9 to 2.3 eV too high. Nine of the alloy channels weren't compared, SiGe among them. The channel's gap, which the barrier for electrons subtracts, is unchecked, as are the density, the permittivity and the bonds.", "properties": {}}, "caveats": ["By our own rule, a cell is partly crystallised if its cations' strongest Bragg peak is over half a perfect crystal's. Glassy ones have 0.15 to 0.4 of it, and some lie between.", "The hybrid's gaps of these glasses can miss those of real films by about 2 eV either way. Silica's is 9.9 eV against a measured 8.9 (Afanas'ev and Stesmans, 2000)."], "quench_ps": 13.8, "partly_crystallised": false, "density_g_cm3": 2.384, "optical_permittivity_zz": 2.735, "gap_ev": {"r2scan": 4.116, "hse06": 5.421, "dielectric_dependent_pbe0": 7.404, "dielectric_dependent_pbe0_with_vibrations": 7.017}, "cations": {"Si": {"anions_around": 4.0, "median_bond_angstrom": 1.62}, "Ti": {"anions_around": 4.667, "median_bond_angstrom": 1.843}}, "largest_force_left_ev_angstrom": 0.044, "structure_from_learned_potential": {"lattice_angstrom": [[12.053, 0.0, 0.0], [0.0, 12.053, 0.0], [0.0, 0.0, 12.053]], "sites_fractional": [["Si", 0.5834, 0.0027, 0.1455], ["O", 0.9687, 0.4514, 0.5204], ["O", 0.9759, 0.169, 0.2121], ["Ti", 0.8926, 0.391, 0.0433], ["Ti", 0.1343, 0.8264, 0.1662], ["Ti", 0.4253, 0.522, 0.4195], ["Ti", 0.9122, 0.2223, 0.7905], ["O", 0.6076, 0.333, 0.1986], ["O", 0.3005, 0.1107, 0.7743], ["O", 0.0189, 0.3735, 0.3231], ["O", 0.1332, 0.4924, 0.9522], ["O", 0.5707, 0.2792, 0.7695], ["Ti", 0.8708, 0.8683, 0.3907], ["O", 0.3797, 0.3031, 0.8538], ["Si", 0.6628, 0.4007, 0.4839], ["O", 0.8912, 0.5539, 0.3585], ["O", 0.9023, 0.7599, 0.2758], ["O", 0.2605, 0.8763, 0.1005], ["O", 0.3789, 0.9325, 0.9227], ["O", 0.7098, 0.5107, 0.5471], ["Ti", 0.3004, 0.3171, 0.2631], ["O", 0.0906, 0.7094, 0.8959], ["O", 0.4584, 0.961, 0.1334], ["O", 0.7225, 0.5287, 0.7995], ["O", 0.5352, 0.4236, 0.4556], ["O", 0.8655, 0.9993, 0.2811], ["Si", 0.6696, 0.5089, 0.9225], ["O", 0.7524, 0.4371, 0.9934], ["Si", 0.528, 0.252, 0.1263], ["O", 0.7332, 0.3794, 0.3722], ["Ti", 0.4805, 0.6381, 0.9876], ["O", 0.7692, 0.2093, 0.7515], ["O", 0.6155, 0.105, 0.637], ["O", 0.9601, 0.851, 0.7841], ["Si", 0.6565, 0.2266, 0.6829], ["Ti", 0.2944, 0.9634, 0.7999], ["O", 0.9349, 0.5646, 0.0497], ["Si", 0.0851, 0.8066, 0.8047], ["Si", 0.1907, 0.6806, 0.3869], ["O", 0.1729, 0.2385, 0.2394], ["O", 0.8242, 0.3365, 0.1719], ["O", 0.8106, 0.8047, 0.033], ["O", 0.4031, 0.2541, 0.1717], ["Si", 0.2809, 0.3425, 0.5303], ["O", 0.9679, 0.2908, 0.6704], ["O", 0.1371, 0.7538, 0.6932], ["Ti", 0.8732, 0.6963, 0.1114], ["Si", 0.821, 0.6576, 0.3202], ["O", 0.3472, 0.6783, 0.6489], ["O", 0.7366, 0.1807, 0.3039], ["O", 0.5014, 0.5296, 0.6858], ["Si", 0.7428, 0.0515, 0.3202], ["Si", 0.3923, 0.5903, 0.738], ["O", 0.646, 0.9765, 0.2649], ["Si", 0.0392, 0.3896, 0.615], ["O", 0.3362, 0.2794, 0.6368], ["O", 0.9166, 0.3009, 0.9189], ["Si", 0.8805, 0.9587, 0.7777], ["O", 0.0162, 0.7537, 0.0958], ["O", 0.1789, 0.2939, 0.7965], ["O", 0.2229, 0.4353, 0.1916], ["O", 0.7932, 0.9577, 0.8796], ["Ti", 0.0876, 0.6203, 0.017], ["Si", 0.252, 0.7691, 0.6252], ["O", 0.5851, 0.1334, 0.1444], ["O", 0.2184, 0.7495, 0.4978], ["O", 0.6741, 0.2999, 0.5727], ["O", 0.2963, 0.5033, 0.7691], ["O", 0.1601, 0.9134, 0.8418], ["Ti", 0.6841, 0.985, 0.5836], ["Si", 0.0014, 0.4859, 0.3955], ["O", 0.306, 0.632, 0.3349], ["O", 0.7589, 0.0027, 0.4465], ["O", 0.762, 0.6324, 0.2038], ["O", 0.3222, 0.4718, 0.518], ["O", 0.305, 0.8872, 0.6676], ["Si", 0.0491, 0.2861, 0.2208], ["O", 0.0261, 0.3527, 0.1074], ["Si", 0.3839, 0.8852, 0.0495], ["Si", 0.5083, 0.3247, 0.8791], ["O", 0.5454, 0.4528, 0.9004], ["Si", 0.2999, 0.2441, 0.7621], ["O", 0.8757, 0.0192, 0.0717], ["Si", 0.9538, 0.042, 0.1802], ["O", 0.5157, 0.653, 0.4469], ["O", 0.4012, 0.4568, 0.2868], ["O", 0.3103, 0.2847, 0.4134], ["O", 0.538, 0.2645, 0.9934], ["Ti", 0.3054, 0.5531, 0.1894], ["O", 0.6326, 0.624, 0.9811], ["O", 0.5898, 0.8818, 0.5306], ["Ti", 0.6203, 0.7356, 0.5034], ["O", 0.6616, 0.9551, 0.0487], ["O", 0.067, 0.4787, 0.7125], ["O", 0.7574, 0.7333, 0.4169], ["O", 0.4051, 0.5446, 0.0751], ["O", 0.1036, 0.576, 0.3955], ["O", 0.1487, 0.3421, 0.554], ["O", 0.9498, 0.0731, 0.7829], ["Si", 0.7264, 0.3102, 0.2572], ["O", 0.4485, 0.768, 0.0519], ["O", 0.0573, 0.9598, 0.1841], ["Si", 0.7879, 0.9353, 0.01], ["O", 0.4261, 0.6573, 0.8489], ["O", 0.653, 0.7061, 0.6463], ["O", 0.9697, 0.8655, 0.479], ["Ti", 0.6473, 0.5605, 0.6753], ["O", 0.1443, 0.7758, 0.3039], ["O", 0.1979, 0.6538, 0.1181], ["Ti", 0.1687, 0.4442, 0.8165], ["O", 0.7986, 0.9464, 0.6692]]}, "structure_after_r2scan": {"lattice_angstrom": [[12.413, -0.143, -0.049], [-0.143, 11.782, -0.383], [-0.049, -0.383, 12.016]], "sites_fractional": [["Si", 0.5877, 0.9982, 0.1441], ["O", 0.9822, 0.4383, 0.5218], ["O", 0.9684, 0.1703, 0.2107], ["Ti", 0.8824, 0.3923, 0.0421], ["Ti", 0.1333, 0.8304, 0.181], ["Ti", 0.4177, 0.5198, 0.4108], ["Ti", 0.9111, 0.2207, 0.778], ["O", 0.6021, 0.3313, 0.2051], ["O", 0.3106, 0.1028, 0.765], ["O", 0.0217, 0.3789, 0.3133], ["O", 0.122, 0.4891, 0.9466], ["O", 0.6139, 0.2866, 0.7846], ["Ti", 0.866, 0.8801, 0.4023], ["O", 0.4105, 0.2957, 0.8233], ["Si", 0.6511, 0.4227, 0.4786], ["O", 0.9002, 0.5599, 0.38], ["O", 0.9053, 0.7626, 0.2885], ["O", 0.2569, 0.8891, 0.1237], ["O", 0.3656, 0.9353, 0.9413], ["O", 0.6847, 0.5492, 0.5381], ["Ti", 0.2978, 0.3086, 0.2429], ["O", 0.0783, 0.7154, 0.8997], ["O", 0.4639, 0.9579, 0.1427], ["O", 0.7138, 0.5638, 0.812], ["O", 0.5281, 0.4247, 0.4404], ["O", 0.8608, 0.0024, 0.2851], ["Si", 0.6683, 0.5301, 0.9333], ["O", 0.7529, 0.4567, 0.9932], ["Si", 0.5286, 0.2477, 0.121], ["O", 0.7286, 0.3973, 0.3734], ["Ti", 0.474, 0.6371, 0.9914], ["O", 0.7879, 0.2099, 0.6968], ["O", 0.61, 0.1217, 0.6182], ["O", 0.958, 0.8453, 0.7721], ["Si", 0.6658, 0.2411, 0.6691], ["Ti", 0.2889, 0.9627, 0.815], ["O", 0.9399, 0.5585, 0.0552], ["Si", 0.0783, 0.8063, 0.8043], ["Si", 0.1939, 0.6819, 0.3913], ["O", 0.1659, 0.2362, 0.2168], ["O", 0.8123, 0.3418, 0.1682], ["O", 0.8118, 0.7848, 0.0376], ["O", 0.4041, 0.2411, 0.1583], ["Si", 0.2835, 0.3274, 0.5124], ["O", 0.9969, 0.2857, 0.6778], ["O", 0.1355, 0.7433, 0.6975], ["Ti", 0.8779, 0.69, 0.1236], ["Si", 0.8295, 0.6567, 0.3335], ["O", 0.334, 0.6555, 0.6562], ["O", 0.738, 0.1902, 0.3064], ["O", 0.4964, 0.5196, 0.6849], ["Si", 0.7437, 0.0592, 0.324], ["Si", 0.3975, 0.5874, 0.7461], ["O", 0.6456, 0.985, 0.2661], ["Si", 0.0598, 0.3787, 0.6078], ["O", 0.3381, 0.2649, 0.616], ["O", 0.8948, 0.3022, 0.9082], ["Si", 0.8723, 0.9471, 0.7774], ["O", 0.0157, 0.7535, 0.1078], ["O", 0.2044, 0.2905, 0.7916], ["O", 0.2211, 0.429, 0.1732], ["O", 0.7924, 0.932, 0.8815], ["Ti", 0.0829, 0.6223, 0.0155], ["Si", 0.2511, 0.7555, 0.6377], ["O", 0.5911, 0.1299, 0.1242], ["O", 0.2279, 0.7505, 0.5064], ["O", 0.6648, 0.3385, 0.5799], ["O", 0.3143, 0.5026, 0.8033], ["O", 0.1517, 0.9194, 0.844], ["Ti", 0.6831, 0.992, 0.583], ["Si", 0.0064, 0.4865, 0.4015], ["O", 0.3012, 0.6303, 0.3319], ["O", 0.7594, 0.0163, 0.4504], ["O", 0.7759, 0.6178, 0.2148], ["O", 0.3225, 0.4611, 0.5084], ["O", 0.3109, 0.8708, 0.6916], ["Si", 0.0457, 0.2862, 0.2088], ["O", 0.0125, 0.3454, 0.0968], ["Si", 0.3738, 0.8874, 0.0653], ["Si", 0.5258, 0.3284, 0.8754], ["O", 0.5503, 0.4638, 0.9028], ["Si", 0.3162, 0.2368, 0.7452], ["O", 0.8751, 0.0033, 0.0746], ["Si", 0.9485, 0.037, 0.1851], ["O", 0.5095, 0.6552, 0.4417], ["O", 0.3925, 0.4529, 0.2735], ["O", 0.3106, 0.2715, 0.3897], ["O", 0.5387, 0.2734, 0.992], ["Ti", 0.2994, 0.5521, 0.1783], ["O", 0.6217, 0.6376, 0.0076], ["O", 0.6021, 0.8784, 0.5236], ["Ti", 0.6224, 0.7219, 0.507], ["O", 0.6642, 0.9356, 0.0527], ["O", 0.1061, 0.4775, 0.6974], ["O", 0.7613, 0.7359, 0.4258], ["O", 0.3951, 0.5348, 0.0639], ["O", 0.1081, 0.5766, 0.4039], ["O", 0.1549, 0.321, 0.5341], ["O", 0.9346, 0.0693, 0.7908], ["Si", 0.7216, 0.3173, 0.2576], ["O", 0.4204, 0.7608, 0.0622], ["O", 0.0518, 0.9611, 0.1989], ["Si", 0.7865, 0.9151, 0.0123], ["O", 0.4483, 0.6698, 0.8464], ["O", 0.6199, 0.7176, 0.6601], ["O", 0.9639, 0.8917, 0.4895], ["Ti", 0.6339, 0.5736, 0.6867], ["O", 0.1445, 0.778, 0.316], ["O", 0.1936, 0.6564, 0.117], ["Ti", 0.1826, 0.4413, 0.8173], ["O", 0.7889, 0.9409, 0.6697]]}, "run_times": ["r²SCAN and HSE06 on the channel's crystal in our DFT code (8 atoms): 26 s on 16 vCPUs (Intel Xeon).", "melt, quench and vibrations of the glass with PET-MAD, 6 runs (111 atoms): 844 to 1,694 s each on 4 vCPUs (AMD EPYC, Intel Xeon).", "r²SCAN relaxation of the glass in our DFT code, 6 runs (111 atoms): 128 to 650 s each on 16 vCPUs (AMD EPYC).", "levels of the glass in our DFT code, once with HSE06 and twice with dielectric-dependent PBE0, 6 runs (111 atoms): 292 to 588 s each on 16 vCPUs (AMD EPYC, Intel Xeon).", "melt and quench of the insulator on the channel with PET-MAD, 10 runs (224 atoms): 912 to 1,207 s each on 16 vCPUs (AMD EPYC, Intel Xeon).", "r²SCAN relaxation of the stack in our DFT code, 10 runs (224 atoms): 100 to 303 s each on 16 vCPUs (AMD EPYC, Intel Xeon)."]}